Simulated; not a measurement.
{"formula": "CsAsSe3", "space_group": "P2_1", "property": "Bader charges", "method": {"name": "r²SCAN+rVV10, with Bader's analysis of the density", "program": "our DFT code", "known_error": "In our tests on over 100 crystals, our DFT code's and VASP's mean charges of an element differed by 0.01 e in the median, and by about 0.3 e at most, in perchlorates, where our DFT code's match a calculation with all the electrons."}, "notes": ["Sites are numbered by element in the order of the structure's list, and are given only where an element's atoms differ by 0.05 e or more.", "A Bader charge is not an oxidation state: in a salt it's usually smaller, and in an alloy it also counts how the atoms share the space.", "Our own script averages the atoms' charges, and gives any maximum of the density on a bond between two like atoms of a non-metal or metalloid to those atoms.", "The remaining notes are on the crystal's structure and ground state.", "The gap in r²SCAN+rVV10 is typically 20 to 30% too narrow, by our tests."], "values": {"mean_charges_e": {"Cs": 0.8, "As": 0.43, "Se": -0.41}, "charges_of_unlike_sites_e": {"Se1": -0.27, "Se2": -0.27, "Se3": -0.7}, "mean_basin_volumes_Å3": {"Cs": 38.8, "As": 25.7, "Se": 33.9}}, "structure": {"cell": {"a": 5.015, "b": 7.871, "c": 8.548, "beta": 99.9}, "sites": [["Cs", "2a", 0.0625, 0, 0.1862], ["As", "2a", 0.2824, 0.0488, 0.7573], ["Se", "2a", 0.0885, 0.4015, 0.4182], ["Se", "2a", 0.4157, 0.6139, 0.4408], ["Se", "2a", 0.486, 0.8292, 0.905]], "relaxed_in": "r²SCAN+rVV10", "starting_structure": "a calculated one from the Alexandria database"}, "ground_state": {"method": "r²SCAN+rVV10", "program": "our DFT code", "energy_above_hull_meV_per_atom": 0, "magnetic_order": "none"}, "run_times": {"this_property": ["Our DFT code, r²SCAN+rVV10 single point with Bader charges (10 atoms, 128 k-points): 17 s on 16 vCPUs (AMD EPYC)."]}}